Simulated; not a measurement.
{"formula": "GaTiSbO6", "space_group": "P4_2nm", "property": "electric field gradients and quadrupole couplings", "method": {"name": "r²SCAN", "program": "dft", "known_error": "In our tests on 74 crystals, 83 quadrupole couplings of various elements lay typically 10% from the measured ones, and within 25% four times in five, though small ones can be far off."}, "notes": ["The gradients are for atoms at rest. Vzz is the tensor's principal value of largest size. A coupling is the size of eQVzz/h, for the isotope's tabulated quadrupole moment Q (Stone, IAEA, INDC(NDS)-0833, 2021). A site's number counts its element's sites in the structure's order.", "Spin–orbit coupling is left out, which can move the gradients at and beside Sb. In our tests it moved some heavy elements' by next to nothing, and Bi's in Bi₂Se₃ by over half.", "The remaining notes are on the crystal's structure and ground state.", "The gap in r²SCAN is typically 20 to 30% too narrow, by our tests."], "caution": "Some of these results are doubtful; see the notes after them.", "structure": {"cell": {"a": 4.601, "c": 9.058}, "sites": [["Ga", "2a", 0, 0, 0], ["Ti", "2a", 0, 0, 0.3315], ["Sb", "2a", 0, 0, 0.6673], ["O", "4c", 0.1945, 0.1945, 0.1687], ["O", "4c", 0.1947, 0.1947, 0.4989], ["O", "4c", 0.197, 0.197, 0.8333]], "relaxed_in": "r²SCAN", "starting_structure": "a calculated one from the Alexandria database"}, "values": {"sites": {"Ga": {"Vzz_1e21_V_per_m2": -1.56, "asymmetry": 0.93, "isotope": "69Ga", "quadrupole_coupling_size_MHz": 6.44, "highest_NQR_line_MHz": 3.65}, "Ti": {"Vzz_1e21_V_per_m2": 2.4, "asymmetry": 0.67, "isotope": "49Ti", "quadrupole_coupling_size_MHz": 14.3, "highest_NQR_line_MHz": 2.92}, "Sb": {"Vzz_1e21_V_per_m2": -4.5, "asymmetry": 0.2, "Vzz_axis": "along c", "isotope": "121Sb", "quadrupole_coupling_size_MHz": 59.1, "highest_NQR_line_MHz": 17.6}, "O1": {"Vzz_1e21_V_per_m2": 8.05, "asymmetry": 0.92, "isotope": "17O", "quadrupole_coupling_size_MHz": 4.98, "highest_NQR_line_MHz": 1.33}, "O2": {"Vzz_1e21_V_per_m2": -8.23, "asymmetry": 0.89, "isotope": "17O", "quadrupole_coupling_size_MHz": 5.1, "highest_NQR_line_MHz": 1.37}, "O3": {"Vzz_1e21_V_per_m2": -8.83, "asymmetry": 0.7, "isotope": "17O", "quadrupole_coupling_size_MHz": 5.47, "highest_NQR_line_MHz": 1.52}}}, "ground_state": {"method": "r²SCAN", "program": "dft", "energy_above_hull_meV_per_atom": 12, "magnetic_order": "none"}, "notes_on_the_results": {"notes": ["By Löwdin's projections, Sb's p orbital along the axis of Vzz holds 0.57 electrons, and the two across it 0.58 each on average. These counts move charge from anions to cations, so they compare only between sites with like neighbours, and to about 0.03 electron. In our tests an imbalance of under 0.2 electron followed the gradient poorly.", "Where the asymmetry is near 1, Vzz's sign and axis say little."]}, "run_times": {"this_property": ["r²SCAN single point with electric field gradients (18 atoms, 192 k-points): 20 s on 4 vCPUs (AMD EPYC).", "r²SCAN single point (18 atoms, 192 k-points): 27 s on 4 vCPUs (AMD EPYC).", "Together these used 3.1 vCPU-minutes."]}}